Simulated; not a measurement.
{"fragment": "CH3OH", "formula": "CH4O", "covered_by": "N(CH3)2*, 5 in the cell, or 4.5 a nm²", "face": "Mo(110)", "about": "Part of a network of reactions for the thermal atomic layer deposition of Mo on itself. The slab was cut from the crystal at rev-vdW-DF2's lattice (a = 3.149 Å), and is 6.7 Å thick, with its lowest 50% of atoms held. In rev-vdW-DF2's tests of this slab with Cl, CO and an adatom, a finer k-mesh than the energies' moved an energy of adsorption by up to 0.03 eV (1.5%), a wider cell (where the site was the same) by 0.02 eV (0.8%), and more held layers by 0.02 eV (0.9%), where the percentages are of those energies' mean size. ", "method": "Plane-wave PAW DFT in our DFT code. rev-vdW-DF2 made the structures and vibrations, from starts that learned potentials proposed, and r²SCAN+rVV10, optB88-vdW and RPBE are single points on those structures. optB88-vdW is close kin to rev-vdW-DF2, so their agreement shows little. RPBE has no dispersion, so it binds large fragments too weakly, to the slab and to each other. A star marks what is adsorbed. Energies are electronic, with no zero-point energy unless they say so. PET-MAD ran with D3 dispersion. The slab is Mo64, with its lowest 32 atoms held, in a cell of 1.12 nm² by 25 Å, with a dipole correction. Its k-mesh is 2×2 shifted for structures and 3×3 for energies, which are extrapolated from a Gaussian smearing of 0.2 eV. Each energy had a search for lower electronic states. rev-vdW-DF2's also tested for a magnet, and the other methods have spin only where it found one. In a bond or a structure the slab's atoms are marked (s) and the layer's (l), and z is from the slab's highest atom under the layer alone. Atoms count as bonded within 1.22 times the sum of their covalent radii plus 0.1 Å, and hollows of different stacking aren't told apart. Wavenumbers are with the slab held still, so by the reduced mass the stretch of a bond to one of its atoms is too low, by up to about half where that atom is much the lighter. The layer is held still too, so the stretch of a heavy atom's bond to one of its light atoms can be several times too low. The layer's copies are spectators, and whatever the equation names is added to them. Every structure has that same count, which stay whole on the slab but are arranged anew, and its energy is taken against the layer alone, as its own search arranged it, which needn't be the lowest way. What is added can squeeze the spectators into the rest of a small cell, which can cost more than on a wide face at this coverage. Only a metal atom that is added, bare or in a complex, may bond to spectators, and not if one of its ligands is their like. Any other bond to one counts as another species, and so as another step. Whether such a layer would form, or last at a process's temperature, isn't tested here.", "the_layer_alone_in_rev-vdW-DF2": {"copies_by_their_bonds": {"N to 2 Mo": 3, "H to 1 Mo; N to 2 Mo": 2}}, "known_errors": ["Against 9 binding energies of H, O and small molecules on Ru, Rh and Ir, derived from measurements, the mean absolute error was 0.33 eV (29% of the mean size) in rev-vdW-DF2, 0.49 (43%) in r²SCAN+rVV10, 0.33 (29%) in optB88-vdW and 0.29 (25%) in RPBE. In rev-vdW-DF2, all of them were too strong. RPBE's error is mostly that of NH₃ and two alkanes, which it binds too weakly or not at all. In rev-vdW-DF2, 7 differences between them of over 0.2 eV (0.61 on average) were 25% off, and 100% had the right sign. So rev-vdW-DF2 missed our pass mark (0.2 eV and 25%, with differences under 50% off and 85% right in sign). Trends between faces are barely tested. No measured case had a halogen, a precursor or a large ligand, or was on Mo or a compound.", "That check is of clean faces. Among spectators only two values were checked, water's binding among O on Ru and CO's barrier to burning among O on Rh (with 0.44 of a layer, against the measured 0.5), and the mean absolute error was 0.18 eV (20% of the mean size) in rev-vdW-DF2, 0.33 (37%) in r²SCAN+rVV10, 0.18 (21%) in optB88-vdW and 0.27 (30%) in RPBE. These are too few for a pass.", "A lower arrangement may exist. A fragment that is no step's reactant has seldom had such a start.", "Of 161 random states and tops on covered faces, a search twice as long from another seed found one lower by over 0.1 eV for 29 (18%), by 1.12 eV at most, and only a higher one for 25. It found one for 1 of the 2 that had none.", "In 14 random cases with no spin in the narrower cells, VASP's r²SCAN+rVV10 gave the saddles' heights over their two ends within 0.008 eV of this program's on average (1.0% of their mean size), and 0.04 eV at worst."], "search": "The learned potential PET-MAD relaxed 72 starts, and then 32 changes to the lowest. Some were set aside, as it bonded to a spectator (10 starts). Another learned potential relaxed the lowest again. DFT relaxed 5 of the proposed structures.", "reaction": "CH3OH(g) → CH3OH*", "its_energy_eV": {"covered": {"rev-vdW-DF2": -0.3, "r²SCAN+rVV10": -0.37, "optB88-vdW": -0.38, "RPBE": 0.21, "range": "0.59 eV, 187% of their mean size (0.08 eV without RPBE)", "signs": "differ, but only by RPBE's"}, "clean": {"rev-vdW-DF2": -0.84, "r²SCAN+rVV10": -0.96, "optB88-vdW": -0.87, "RPBE": -0.27}}, "rise_from_the_clean_face_eV": {"rev-vdW-DF2": 0.54, "r²SCAN+rVV10": 0.59, "optB88-vdW": 0.49, "RPBE": 0.49, "range": "0.10 eV, 19% of their mean size (0.10 eV without RPBE)", "signs": "agree"}, "in_rev-vdW-DF2": {"bonded": "it lies clear of the slab", "bonded_on_the_clean_face": "O to 1 Mo", "bonds_to_the_slab_Å": "none, and the nearest contact is 3.45 Å", "own_bonds_Å": {"C1–H2": 1.1, "C1–H3": 1.1, "C1–H4": 1.1, "C1–O5": 1.43, "O5–H6": 0.98}, "bader_charge_e": -0.03, "bader_charges_e": {"C1": 0.51, "H2": -0.01, "H3": -0.01, "H4": 0.01, "O5": -1.07, "H6": 0.53}, "work_function_eV": {"the_layer_alone": 3.07, "with_it": 3.05}, "wavenumbers_cm-1": "59 75 87 99 123 166 466 1017 1052 1135 1317 1426 1442 1457 2896 2941 3015 3514", "to_the_nearest_spectators_Å": ["H6–H(l) 2.36", "O5–H(l) 2.43", "O5–H(l) 2.47"], "structure_Å": "C1 0.00 0.00 4.84; H2 1.08 -0.16 5.02; H3 -0.48 -0.98 4.66; H4 -0.44 0.44 5.74; O5 -0.24 0.92 3.78; H6 0.00 0.51 2.92; H(l) -1.49 -0.85 1.68; H(l) 2.09 1.14 3.10; H(l) -1.29 3.05 3.08"}, "notes": ["CH3OH* is bound differently on the clean face (O to 1 Mo), so the two faces' values are of unlike states."], "run_times": ["a search for a fragment's layers with the learned potential PET-MAD (136 atoms): 2,316 s on 16 vCPUs (AMD EPYC).", "anneals by molecular dynamics, and relaxations with a learned potential, and not DFT (109 atoms): 113 s on one shared H100.", "relaxations with a learned potential, and not DFT, 2 runs (109 to 115 atoms): 1 to 2 s each on one shared H100.", "rev-vdW-DF2 relaxation of a slab in our DFT code, 9 runs (109 to 115 atoms): 74 to 358 s each on 16 vCPUs (AMD EPYC, Intel Xeon).", "rev-vdW-DF2 single point on a slab in our DFT code, with a search for lower electronic states, 4 runs (109 to 115 atoms): 50 to 688 s each on 16 vCPUs (AMD EPYC, Intel Xeon).", "a search for a fragment's poses with the learned potential PET-MAD (70 atoms): 112 s on 16 vCPUs (AMD EPYC).", "a search for a fragment's poses among spectators with the learned potential PET-MAD (115 atoms): 937 s on 16 vCPUs (AMD EPYC).", "r²SCAN+rVV10 single point on a slab in our DFT code, with a search for lower electronic states, 2 runs (109 to 115 atoms): 133 to 470 s each on 16 vCPUs (AMD EPYC, Intel Xeon).", "optB88-vdW single point on a slab in our DFT code, with a search for lower electronic states, 2 runs (109 to 115 atoms): 53 to 255 s each on 16 vCPUs (AMD EPYC, Intel Xeon).", "RPBE single point on a slab in our DFT code, with a search for lower electronic states, 2 runs (109 to 115 atoms): 45 to 132 s each on 16 vCPUs (AMD EPYC, Intel Xeon).", "rev-vdW-DF2 force constants of an adsorbate by finite differences in our DFT code (115 atoms): 1,177 s on 16 vCPUs (Intel Xeon)."]}